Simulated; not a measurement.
{"material": "amorphous SiO₂/largely crystalline HfO₂ with an oxide layer of 50% Gd and 50% P", "family": "dipole layers between amorphous silica and largely crystalline hafnia", "design": {"dopant": "P", "codopant": "Gd", "share": 50}, "added_cations_1e14_per_cm2": {"Gd": 3.63, "P": 3.63}, "method": "Learned potentials made this structure. NEP89 quenched the two films, and PET-MAD relaxed them, and then, with every mass set to 25 u, melted the middle of the stack at 5000 K, held it at 3200 K for 4.5 ps, cooled it to 1400 K in 9 ps and then to 100 K, and relaxed it. r²SCAN in VASP at 420 eV (PAW, Γ point, dipole correction) then relaxed it for up to 12 steps, towards 0.12 eV/Å. Atoms tagged 0 stayed where the potentials put them, and those tagged 2 moved as one body. A threshold shift is the vacuum step of a blank, which is the same stack with a layer of HfO₂, less this stack's. The learned potential is poor for open 4f shells, so it melted Y in place of Gd, and only the DFT relaxation tells the two apart. There Gd is trivalent, with its 4f electrons held in the core, so their levels are left out of the gap. In trials with P alone, no chain of bonds joined the silica to the hafnia in 3 of 16 cells. The shift of such a cell is that of two separate faces with the oxide between them, and not of a bonded gate stack. Our DFT code has no PAW file of Eu, Gd or Yb with 4f in the core, so VASP calculated these cells. The undoped ones are our DFT code's.", "check_against_measurements": "This method missed its check: for six elements, differences between mean shifts were 0.32 V off, where 0.25 was allowed and predicting no change gives 0.44. That supports a large change's direction, and not its size. The other quantities are unchecked. Measured with Gd alone, in other stacks: about −0.35 V from a cap of unknown dose, though +0.11 V without the gate's silicon overlayer (Caraveo-Frescas et al., Applied Physics Letters, 2012). No measured shift was compared for P.", "limits": "There is no silicon channel, gate metal or fixed charge, and the layer was put at the interface by hand. The potentials have no explicit long-range electrostatics. PET-MAD's energies favour large dipoles more than r²SCAN's do, so it probably exaggerates differences between layers. The slab's free faces can set its gap. The melt's height is fixed by an assumed volume for each oxide, which the added thickness mostly repeats.", "note": "This is one small glass. Its step scatters from glass to glass by 0.6 to 1.2 V, depending on the layer, so only the mean of many is a prediction. A state's shares are of its weight inside VASP's PAW spheres, and another division would give other shares.", "zero_of_the_shifts": "The blank only adds HfO₂ to HfO₂, which should shift nothing, yet its vacuum step lies 0.26 ± 0.05 V from that of the stack with no layer, for an unknown cause. So the zero of these shifts is unsure by about that much, and those from the blank were mostly more negative than the measured ones.", "threshold_shift_of_all_cells_V": {"mean": -0.364, "standard_error": 0.089, "cells": 127, "mean_from_the_stack_with_no_layer": -0.092}, "r2SCAN": {"vacuum_step_hafnia_less_silica_eV": -0.962, "slab_gap_eV": 3.82, "highest_filled_state_shares": {"Si": 0.01, "O": 0.95, "Hf": 0.03, "P": 0.0, "Gd": 0.02}, "lowest_empty_state_shares": {"Si": 0.0, "O": 0.17, "Hf": 0.83, "P": 0.0, "Gd": 0.0}, "threshold_shift_V": -0.279, "largest_force_left_eV_per_angstrom": 0.234, "dopants": {"Gd": {"effective_coordination_number": 4.85, "oxygen_bond_angstrom": 2.282, "share_of_its_oxygens_on_Si": 0.4, "share_of_its_oxygens_on_Hf": 0.5}, "P": {"effective_coordination_number": 3.98, "oxygen_bond_angstrom": 1.534, "share_of_its_oxygens_on_Si": 0.12, "share_of_its_oxygens_on_Hf": 0.69}}, "Si_O_Si_bridges": 42, "oxygens_on_one_Si": 12, "O_O_bonds": 0}, "structure_from_the_learned_potentials": {"cell_angstrom": [10.5, 10.5, 30.0], "elements": "Si Si O O O O Si Si O Si Si Si O O Si O O O O O Si Si Si O Si Si O O Si Si O Si O O O O O Si Si O O O O O O O O O O O Si O Si O O O Si O O O Si O O O O O O O O Si Si O O O O O Hf Hf Hf O O O Hf O O O O O Hf O Hf O Hf O O O O Hf O O Hf O Hf Hf Hf O O Hf Hf O Hf O O O O O Hf O O O O O Hf Hf Hf O Hf O Hf O O O O O O Hf O O O O O Hf O Hf O O O O O O O O P O O O Gd O O O O O P Gd P P Gd Gd", "tags": "111011101000100000101010100111110001000011100110010010100101111001100101112111111212122221212121122212221112112222121112212121122211112222221121111111111111111111111111", "positions_angstrom": [[1.806, 0.327, 11.733], [8.17, 1.02, 9.343], [1.863, 5.734, 9.677], [2.651, 1.291, 7.327], [2.925, 1.04, 12.606], [6.192, 9.272, 12.652], [4.164, 5.872, 12.175], [8.625, 1.405, 6.217], [7.465, 7.088, 12.754], [2.862, 2.906, 7.257], [1.826, 6.92, 8.61], [10.411, 3.842, 6.168], [2.847, 6.18, 13.025], [6.499, 3.457, 7.49], [7.624, 4.631, 7.535], [4.256, 3.054, 6.336], [7.015, 5.874, 6.711], [8.949, 10.359, 5.795], [5.007, 7.206, 11.763], [7.37, 8.236, 5.669], [9.729, 0.365, 11.927], [3.783, 0.12, 7.364], [2.755, 4.435, 10.031], [3.461, 9.398, 6.333], [6.478, 7.935, 11.804], [7.291, 8.768, 8.875], [8.755, 1.414, 7.86], [9.9, 3.808, 10.658], [0.115, 5.292, 16.978], [8.297, 3.968, 10.343], [8.594, 0.439, 13.008], [0.785, 3.084, 14.811], [2.096, 7.242, 5.464], [6.136, 8.044, 7.985], [7.091, 1.838, 5.731], [1.697, 5.608, 16.882], [9.135, 4.276, 7.08], [0.604, 6.722, 5.951], [6.324, 7.329, 6.522], [3.176, 3.6, 8.716], [0.338, 1.646, 11.86], [0.516, 9.89, 12.291], [7.73, 2.448, 10.055], [7.843, 4.937, 9.098], [9.776, 2.42, 5.585], [7.207, 8.08, 10.351], [1.601, 8.369, 9.29], [1.421, 3.504, 6.75], [3.222, 7.095, 7.787], [9.916, 6.672, 16.444], [3.409, 7.758, 6.309], [8.639, 8.682, 7.916], [8.279, 5.708, 12.927], [4.869, 7.239, 5.8], [2.922, 9.352, 11.387], [10.0, 7.893, 5.686], [8.78, 8.806, 6.268], [1.688, 0.446, 10.087], [7.026, 10.352, 9.123], [7.831, 4.73, 11.692], [0.488, 3.259, 11.72], [7.477, 4.917, 14.185], [1.924, 3.551, 11.089], [5.224, 0.85, 7.14], [3.758, 9.966, 8.825], [9.784, 6.064, 13.26], [4.042, 4.986, 10.823], [0.204, 5.249, 5.331], [0.657, 6.54, 7.568], [2.54, 9.582, 9.809], [5.748, 2.313, 6.618], [9.204, 0.304, 10.384], [6.372, 6.304, 20.951], [4.272, 2.145, 16.901], [7.902, 2.494, 24.664], [9.164, 2.871, 20.512], [7.642, 6.38, 19.429], [3.892, 1.849, 15.076], [5.825, 6.952, 16.953], [9.719, 9.297, 15.195], [7.293, 8.007, 16.109], [2.652, 5.999, 24.658], [0.018, 7.541, 20.443], [10.344, 2.497, 24.607], [0.261, 9.764, 17.579], [7.904, 5.993, 24.659], [2.646, 9.498, 24.661], [10.298, 7.75, 22.65], [9.049, 7.746, 24.237], [6.128, 7.748, 18.798], [6.462, 9.494, 23.136], [6.678, 1.955, 20.95], [9.05, 0.743, 24.239], [1.134, 5.927, 20.988], [7.575, 4.241, 22.847], [1.4, 7.65, 18.969], [8.995, 7.878, 19.012], [3.796, 0.745, 24.237], [5.048, 0.744, 22.652], [7.577, 0.742, 22.851], [1.869, 9.641, 19.087], [5.049, 7.743, 22.65], [3.796, 7.747, 24.234], [3.798, 4.246, 24.238], [8.534, 1.188, 20.95], [6.289, 9.583, 21.068], [7.132, 5.536, 17.703], [1.212, 5.999, 23.131], [9.113, 8.461, 16.939], [3.744, 9.63, 20.045], [6.462, 5.993, 23.136], [7.576, 7.745, 22.849], [5.048, 4.244, 22.654], [10.3, 0.745, 22.651], [7.496, 2.25, 17.717], [10.345, 5.998, 24.604], [5.036, 7.864, 20.541], [7.787, 10.396, 16.849], [3.728, 2.207, 20.295], [2.326, 7.75, 22.842], [2.327, 0.748, 22.845], [0.805, 9.413, 20.84], [6.461, 2.491, 23.137], [0.861, 10.298, 15.737], [1.21, 9.499, 23.132], [4.575, 5.146, 18.053], [5.124, 0.655, 20.453], [10.34, 9.499, 24.606], [1.213, 2.498, 23.134], [2.651, 2.498, 24.662], [5.224, 4.902, 13.027], [2.381, 3.248, 14.878], [9.14, 5.871, 20.666], [5.997, 0.479, 18.613], [5.087, 9.494, 24.604], [9.049, 4.243, 24.234], [5.093, 2.494, 24.61], [5.095, 5.998, 24.61], [7.898, 9.494, 24.669], [2.327, 4.247, 22.847], [3.583, 6.704, 20.176], [10.468, 4.338, 20.385], [10.299, 4.244, 22.648], [2.844, 5.806, 18.605], [10.123, 4.805, 18.422], [0.251, 1.636, 15.257], [4.487, 8.582, 15.414], [5.395, 0.614, 14.408], [3.689, 7.303, 17.243], [2.686, 0.238, 14.973], [0.406, 3.684, 13.29], [2.105, 3.852, 19.182], [5.949, 4.709, 14.359], [1.976, 8.148, 15.416], [1.826, 1.271, 18.978], [5.417, 5.693, 15.384], [5.779, 3.564, 17.274], [5.688, 3.32, 14.918], [2.853, 9.599, 17.214], [10.497, 4.268, 15.672], [8.426, 0.369, 19.168], [1.269, 2.598, 20.991], [3.235, 8.438, 16.285], [1.115, 6.176, 14.367], [7.409, 0.774, 18.047], [2.297, 2.447, 19.827], [4.083, 9.716, 13.334], [7.342, 10.035, 14.485]]}, "structure_after_r2SCAN": {"cell_angstrom": [10.5, 10.5, 30.0], "elements": "Si Si O O O O Si Si O Si Si Si O O Si O O O O O Si Si Si O Si Si O O Si Si O Si O O O O O Si Si O O O O O O O O O O O Si O Si O O O Si O O O Si O O O O O O O O Si Si O O O O O Hf Hf Hf O O O Hf O O O O O Hf O Hf O Hf O O O O Hf O O Hf O Hf Hf Hf O O Hf Hf O Hf O O O O O Hf O O O O O Hf Hf Hf O Hf O Hf O O O O O O Hf O O O O O Hf O Hf O O O O O O O O P O O O Gd O O O O O P Gd P P Gd Gd", "tags": "111011101000100000101010100111110001000011100110010010100101111001100101112111111212122221212121122212221112112222121112212121122211112222221121111111111111111111111111", "positions_angstrom": [[1.781, 0.43, 11.639], [8.169, 1.02, 9.34], [1.91, 5.756, 9.689], [2.651, 1.291, 7.327], [2.939, 1.176, 12.441], [6.237, 9.294, 12.572], [4.319, 5.812, 12.084], [8.625, 1.405, 6.217], [7.555, 7.096, 12.736], [2.862, 2.906, 7.257], [1.826, 6.92, 8.61], [10.411, 3.842, 6.168], [2.996, 6.141, 12.908], [6.499, 3.457, 7.49], [7.624, 4.631, 7.535], [4.256, 3.054, 6.336], [7.015, 5.874, 6.711], [8.949, 10.359, 5.795], [5.129, 7.162, 11.687], [7.37, 8.236, 5.669], [9.738, 0.428, 11.877], [3.783, 0.12, 7.364], [2.803, 4.452, 10.026], [3.461, 9.398, 6.333], [6.567, 7.925, 11.783], [7.291, 8.768, 8.875], [8.755, 1.414, 7.86], [9.961, 3.817, 10.472], [0.022, 5.403, 16.787], [8.337, 3.972, 10.315], [8.605, 0.641, 12.938], [0.667, 3.165, 14.674], [2.096, 7.242, 5.464], [6.136, 8.044, 7.985], [7.091, 1.838, 5.731], [1.61, 5.76, 16.649], [9.135, 4.276, 7.08], [0.604, 6.722, 5.951], [6.324, 7.329, 6.522], [3.176, 3.6, 8.716], [0.378, 1.676, 11.698], [0.526, 9.974, 12.274], [7.755, 2.449, 10.056], [7.843, 4.937, 9.098], [9.776, 2.42, 5.585], [7.292, 8.074, 10.334], [1.574, 8.377, 9.256], [1.421, 3.504, 6.75], [3.222, 7.095, 7.787], [9.801, 6.776, 16.321], [3.409, 7.758, 6.309], [8.639, 8.682, 7.916], [8.385, 5.722, 12.929], [4.869, 7.239, 5.8], [2.881, 9.385, 11.341], [10.0, 7.893, 5.686], [8.78, 8.806, 6.268], [1.664, 0.458, 9.99], [7.026, 10.352, 9.123], [7.975, 4.725, 11.693], [0.482, 3.3, 11.608], [7.539, 4.916, 14.156], [1.963, 3.622, 11.119], [5.224, 0.85, 7.14], [3.758, 9.966, 8.825], [9.886, 6.12, 13.232], [4.159, 4.958, 10.716], [0.204, 5.249, 5.331], [0.657, 6.54, 7.568], [2.51, 9.588, 9.77], [5.748, 2.313, 6.618], [9.212, 0.276, 10.345], [6.354, 6.437, 20.738], [4.034, 2.192, 16.707], [7.888, 2.635, 24.408], [9.161, 2.995, 20.33], [7.62, 6.51, 19.227], [3.798, 2.016, 14.85], [5.79, 6.977, 16.777], [9.703, 9.408, 15.053], [7.263, 8.103, 16.01], [2.638, 6.14, 24.402], [0.005, 7.664, 20.201], [10.329, 2.638, 24.351], [0.253, 9.889, 17.42], [7.89, 6.134, 24.404], [2.631, 9.639, 24.406], [10.283, 7.89, 22.395], [9.034, 7.887, 23.981], [6.115, 7.861, 18.6], [6.447, 9.635, 22.881], [6.672, 2.103, 20.725], [9.035, 0.884, 23.983], [1.123, 6.053, 20.742], [7.56, 4.381, 22.592], [1.395, 7.784, 18.749], [8.971, 8.015, 18.829], [3.781, 0.886, 23.981], [5.033, 0.885, 22.397], [7.563, 0.882, 22.595], [1.843, 9.785, 18.87], [5.034, 7.884, 22.394], [3.781, 7.888, 23.978], [3.784, 4.387, 23.983], [8.536, 1.318, 20.743], [6.284, 9.725, 20.812], [7.048, 5.589, 17.581], [1.198, 6.14, 22.875], [9.065, 8.567, 16.76], [3.755, 9.774, 19.806], [6.448, 6.134, 22.88], [7.562, 7.886, 22.593], [5.033, 4.385, 22.398], [10.285, 0.886, 22.396], [7.651, 2.422, 17.417], [10.33, 6.139, 24.348], [5.012, 7.99, 20.294], [7.755, 10.509, 16.687], [3.762, 2.353, 19.947], [2.311, 7.89, 22.587], [2.313, 0.889, 22.59], [0.781, 9.539, 20.606], [6.447, 2.632, 22.881], [0.86, 10.368, 15.576], [1.195, 9.639, 22.876], [4.496, 5.274, 17.708], [5.12, 0.78, 20.229], [10.326, 9.639, 24.351], [1.198, 2.638, 22.878], [2.636, 2.639, 24.407], [5.337, 4.776, 12.911], [2.262, 3.445, 14.65], [9.126, 6.007, 20.456], [6.015, 0.876, 18.373], [5.072, 9.635, 24.349], [9.035, 4.383, 23.979], [5.078, 2.635, 24.355], [5.08, 6.139, 24.354], [7.883, 9.635, 24.414], [2.312, 4.388, 22.592], [3.594, 6.804, 19.911], [10.44, 4.475, 20.189], [10.284, 4.384, 22.393], [2.794, 5.955, 18.352], [10.11, 4.919, 18.254], [0.234, 1.702, 15.162], [4.512, 8.784, 15.269], [5.363, 0.861, 14.203], [3.668, 7.439, 17.028], [2.666, 0.39, 14.789], [0.199, 3.657, 13.156], [2.126, 3.974, 18.879], [6.0, 4.83, 14.302], [2.018, 8.287, 15.196], [1.793, 1.392, 18.774], [5.472, 6.06, 14.992], [5.588, 3.416, 17.427], [5.617, 3.581, 15.079], [2.825, 9.732, 17.021], [10.394, 4.324, 15.554], [8.427, 0.533, 18.964], [1.322, 2.774, 20.75], [3.251, 8.595, 16.093], [1.303, 6.179, 14.252], [7.479, 0.984, 17.818], [2.3, 2.594, 19.553], [4.101, 9.827, 13.197], [7.306, 10.186, 14.366]]}, "run_times": ["melt and quench of 2 cells with the learned potential PET-MAD, 64 runs (168 atoms): 2,026 to 5,715 s each on 4 vCPUs (AMD EPYC, Intel Xeon).", "r²SCAN relaxation in VASP, 127 runs (168 atoms): 1,042 to 12,945 s each on 16 vCPUs (AMD EPYC, Intel Xeon).", "HSE06 single point in VASP, 4 runs (168 atoms): 2,112 to 3,821 s each on 16 vCPUs (AMD EPYC)."]}